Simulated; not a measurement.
{"formula": "TlSCN", "space_group": "Pbcm", "property": "band gap under pressure", "method": {"name": "r²SCAN, from cells of slightly less and more volume with the shape and atoms relaxed, at 0 K", "program": "dft", "known_error": "In our tests of r²SCAN on nine mostly stiff crystals without moments, the gap's dE/d ln V was on average 1.0 eV from the measured one and its dE/dP 7 meV per GPa, though a soft crystal's error per GPa can be many times that."}, "notes": ["The slopes leave out spin–orbit coupling, which can change them.", "The remaining notes are on the crystal's structure and ground state.", "The gap in r²SCAN is typically 20 to 30% too narrow, by our tests.", "With spin–orbit coupling a gap in r²SCAN is usually too narrow, so it needn't be nearer the real one than the gap without."], "values": {"gap_slope_with_pressure_meV_per_GPa": -231, "gap_slope_with_log_volume_eV": 4.65, "least_direct_gap_slope_with_log_volume_eV": 3.06, "hydrostatic_bulk_modulus_GPa": 20.1}, "structure": {"cell": {"a": 6.81, "b": 6.78, "c": 7.526}, "sites": [["Tl", "4c", 0.2083, 0.25, 0], ["C", "4d", 0.2382, 0.7193, 0.25], ["N", "4d", 0.118, 0.5937, 0.25], ["S", "4d", 0.4032, 0.8936, 0.25]], "relaxed_in": "r²SCAN", "starting_structure": "a calculated one from the Materials Cloud three-dimensional crystals database, as copied in the data set Massive Atomic Diversity"}, "ground_state": {"method": "r²SCAN", "program": "dft", "energy_above_hull_meV_per_atom": 165, "band_gap_eV": 2.29, "band_gap_with_spin_orbit_eV": 2.04, "magnetic_order": "none"}, "notes_on_the_results": {"notes": ["With 2% less and more volume (steps of 0.02 in ln V), and the shape and atoms relaxed, the pressure changes by +0.42 and −0.38 GPa, which is a bulk modulus of 20.1 GPa. Each 1% of volume changes a by 0.19%, b by 0.18% and c by 0.63%.", "The r²SCAN gap changes by −94 meV when squeezed and by +92 meV when stretched, so dE/d ln V is 4.65 eV and dE/dP is −230.9 meV per GPa.", "The least direct gap changes by −62 meV when squeezed and by +60 meV when stretched, so its dE/d ln V is 3.06 eV and its dE/dP is −152.0 meV per GPa."]}, "run_times": {"this_property": ["r²SCAN relaxation in a fixed cell, 6 runs (16 atoms, 120 k-points): from 7 s (1 step) to 15 s (5 steps) on 16 vCPUs (AMD EPYC), summing to 66 s.", "r²SCAN single point with band energies, 3 runs (16 atoms, 36 k-points, bands at 48 k-points): 6 to 9 s each on 16 vCPUs (AMD EPYC), summing to 22 s.", "Together these used 23 vCPU-minutes."]}}